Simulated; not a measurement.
{"formula": "Ga(NH3)F3", "space_group": "Aem2", "property": "surface energy and band edges", "of": {"face": "(1 0 0)", "termination": "half a plane of F, with H2F at 1.16 Å beneath it as cut"}, "method": {"name": "r²SCAN+rVV10 on a slab, with HSE06 for the band edges that are marked so", "program": "dft", "known_error": "In our tests on ten faces, ionisation energies were on average 0.4 eV off in HSE06 and 0.8 in r²SCAN, and up to 1.1 and 1.7 too low (MgO), and seven faces' affinities 0.3 and 0.4 eV off on average, and up to 0.9 and 1.2; the surface energy is untested."}, "notes": ["The band edges are the crystal's own, and leave out the face's states in the gap.", "Layers, chains or molecules can stay where the learned potential left them, with forces under the limit, so the outer atoms' moves are unsure.", "The cut leaves half of one plane on each side, and a face that ends in a whole plane can have very different values.", "The cut breaks 7.7 Ga–F (1.92 Å) bonds per nm², for the two new faces together.", "The slab is bare and stoichiometric. A learned potential (PET-OMat) chose its cut and starting positions, from which r²SCAN+rVV10 relaxed it, with its middle held. A reconstruction may have been missed.", "The remaining notes are on the crystal's structure and ground state.", "The gap in r²SCAN+rVV10 is typically 20 to 30% too narrow, by our tests."], "caution": "Some of these results are doubtful; see the notes after them.", "structure": {"cell": {"a": 5.416, "b": 5.428, "c": 9.566}, "sites": [["Ga", "4c", 0.2514, 0.25, 0], ["N", "4c", 0.2022, 0.25, 0.2038], ["H", "4c", 0.0198, 0.25, 0.2319], ["H", "8d", 0.2813, 0.0981, 0.2481], ["F", "4a", 0, 0, 0.4765], ["F", "4b", 0.5, 0, 0.0175], ["F", "4c", 0.2951, 0.25, 0.8087]], "relaxed_in": "r²SCAN+rVV10", "starting_structure": "a measured one from the Crystallography Open Database", "slab": {"atoms": 48, "thickness_A": 16.2, "surface_cell": {"a": 5.43, "b": 5.5, "gamma": 60.4}}}, "values": {"surface_energy_J_per_m2": 0.72, "ionisation_energy_eV": 9.64, "electron_affinity_eV": 3.3, "ionisation_energy_hse06_eV": 10.56, "electron_affinity_hse06_eV": 2.88, "gap_at_face_eV": 5.73, "filled_surface_states_above_valence_top_eV": 0.61, "tensile_surface_stress_averaged_over_directions_N_per_m": 0.6, "outer_atoms_move_out_from_slab_middle_A": {"F": -0.13}}, "ground_state": {"method": "r²SCAN+rVV10", "program": "dft", "energy_above_hull_meV_per_atom": 0, "magnetic_order": "none"}, "notes_on_the_results": {"notes": ["The gap is wider than any in our tests, so the band edges may be off by more than in those.", "Another cut of this face gives 0.68 J/m²."]}, "run_times": {"this_property": ["The learned potential PET-OMat, first guess at the structure, which DFT may not use (16 atoms): 8 s on 4 vCPUs (AMD EPYC).", "The learned potential PET-OMat, screening and relaxations of candidate slabs, 5 runs (at most 128 atoms): from 2.2 min (1 face) to 12 min (12 faces) on 16 vCPUs (AMD EPYC), summing to 26 min.", "r²SCAN+rVV10 relaxation in a fixed cell, 10 runs (9 k-points, cell with vacuum): from 11 s (32 atoms, 8 steps) to 2.2 min (128 atoms, 9 steps) on 16 vCPUs, summing to 10 min.", "r²SCAN+rVV10 single point, 24 runs: from 8 s (48 atoms, 16 k-points, cell with vacuum) to 3.3 min (80 atoms, 80 k-points, cell with vacuum) on 16 vCPUs, summing to 19 min.", "r²SCAN+rVV10 single point, 8 runs: from 11 s (16 atoms, 80 k-points) to 32 s (32 atoms, 42 k-points) on 4 vCPUs (Intel Xeon), summing to 2.7 min.", "r²SCAN+rVV10 single point with band energies, 5 runs (cell with vacuum): from 25 s (48 atoms, 16 k-points, bands at 38 k-points) to 1.9 min (128 atoms, 9 k-points, bands at 20 k-points) on 16 vCPUs, summing to 5.7 min.", "r²SCAN+rVV10 single point with band energies, 2 runs (16 atoms, bands at 1 k-point): 11 s (36 k-points) and 13 s (64 k-points) on 4 vCPUs (Intel Xeon).", "HSE06 single point with band energies (16 atoms, 36 k-points, bands at 3 k-points): 16 s on 16 vCPUs (Intel Xeon).", "HSE06 single point, 4 runs (cell with vacuum): from 18 s (32 atoms, 9 k-points) to 96 s (80 atoms, 4 k-points) on 16 vCPUs, summing to 3.6 min.", "Together these used 18 vCPU-hours.", "These runs were for 9 cuts of its faces together."]}}